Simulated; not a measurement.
{"material": "amorphous P₀.₇Al₀.₃O₂.₂ on GaSb", "family": "amorphous insulators on silicon, germanium and other cubic channels", "design": {"channel": "GaSb", "host": "P", "guest": "Al", "share": 0.3, "nitrogen": 0}, "what": "one cell of amorphous P₀.₇Al₀.₃O₂.₂", "formula": "Al11O79P25", "method": "Quenched from the melt with the learned potential PET-MAD, which also gave the vibrations, and relaxed with its cell in r²SCAN (our DFT code). The gap with vibrations is from one snapshot, so its difference from the gap at rest is noisy. A gap is at Γ. It passes over one filled level for every 20 anions, and up to as many empty ones that are spread over fewer than ten atoms. The optical permittivity is from r²SCAN in VASP.", "check_against_measurements": {"summary": "This method failed its check, against internal photoemission from one group on 12 channels and photoemission from seven groups on silicon. Between channels, a change in the insulator's conduction edge over the channel's valence edge was 0.68 eV off (root mean square), where 0.5 was allowed and predicting no change gives 0.70. A change of insulator was 0.69 eV off for electrons, against 0.64, and 0.87 for holes, against 0.92. Without silica, both were about twice as far off as predicting no change. Against internal photoemission, the conduction edges of insulators other than silica lay 0.5 eV too low on silicon, on average, and 0.5 eV too high on germanium. Barriers for holes were 0.7 eV too high on average, and Al₂O₃'s and HfO₂'s on silicon 0.9 to 2.3 eV too high. Nine of the alloy channels weren't compared, SiGe among them. The channel's gap, which the barrier for electrons subtracts, is unchecked, as are the density, the permittivity and the bonds.", "properties": {}}, "caveats": ["By our own rule, a cell is partly crystallised if its cations' strongest Bragg peak is over half a perfect crystal's. Glassy ones have 0.15 to 0.4 of it, and some lie between.", "The hybrid's gaps of these glasses can miss those of real films by about 2 eV either way. Silica's is 9.9 eV against a measured 8.9 (Afanas'ev and Stesmans, 2000)."], "quench_ps": 13.8, "partly_crystallised": false, "density_g_cm3": 2.018, "optical_permittivity_zz": 1.929, "gap_ev": {"r2scan": 5.444, "hse06": 6.556, "dielectric_dependent_pbe0": 10.168, "dielectric_dependent_pbe0_with_vibrations": 9.626}, "cations": {"Al": {"anions_around": 4.273, "median_bond_angstrom": 1.769}, "P": {"anions_around": 4.0, "median_bond_angstrom": 1.539}}, "largest_force_left_ev_angstrom": 0.022, "structure_from_learned_potential": {"lattice_angstrom": [[12.443, 0.0, 0.0], [0.0, 12.443, 0.0], [0.0, 0.0, 12.443]], "sites_fractional": [["Al", 0.7887, 0.1491, 0.6769], ["O", 0.3981, 0.2427, 0.9905], ["O", 0.4514, 0.7179, 0.6036], ["O", 0.6591, 0.3548, 0.2756], ["O", 0.3724, 0.3791, 0.642], ["O", 0.6748, 0.5943, 0.2562], ["Al", 0.3528, 0.69, 0.2581], ["Al", 0.625, 0.3722, 0.8697], ["O", 0.846, 0.4988, 0.231], ["P", 0.2744, 0.9544, 0.4797], ["O", 0.1506, 0.81, 0.2226], ["O", 0.1554, 0.4201, 0.1605], ["P", 0.8886, 0.3911, 0.2775], ["O", 0.588, 0.9071, 0.8526], ["O", 0.4803, 0.6357, 0.2989], ["O", 0.8672, 0.051, 0.6076], ["O", 0.8332, 0.363, 0.3826], ["O", 0.6137, 0.8118, 0.678], ["O", 0.0035, 0.9077, 0.5639], ["O", 0.0592, 0.0858, 0.6429], ["P", 0.7894, 0.6098, 0.2053], ["Al", 0.0598, 0.4801, 0.7855], ["O", 0.2718, 0.5827, 0.2139], ["O", 0.2135, 0.4198, 0.3316], ["Al", 0.672, 0.5227, 0.585], ["P", 0.8092, 0.0894, 0.929], ["O", 0.0839, 0.4231, 0.9151], ["O", 0.5664, 0.8394, 0.4869], ["O", 0.156, 0.4332, 0.7028], ["O", 0.4035, 0.7992, 0.1777], ["O", 0.2773, 0.1011, 0.916], ["O", 0.6828, 0.2575, 0.4571], ["O", 0.2395, 0.873, 0.5615], ["O", 0.0151, 0.2747, 0.0279], ["P", 0.5639, 0.6404, 0.2087], ["P", 0.2985, 0.227, 0.9216], ["O", 0.0083, 0.4188, 0.3046], ["O", 0.0953, 0.7875, 0.4225], ["O", 0.0754, 0.6204, 0.7956], ["P", 0.1195, 0.3595, 0.2688], ["P", 0.4653, 0.4375, 0.695], ["O", 0.423, 0.5396, 0.749], ["P", 0.1806, 0.112, 0.6282], ["O", 0.7807, 0.1055, 0.8121], ["O", 0.2934, 0.9088, 0.8554], ["O", 0.7333, 0.0114, 0.9833], ["P", 0.5199, 0.1936, 0.0155], ["Al", 0.8816, 0.3003, 0.0514], ["O", 0.284, 0.7481, 0.3645], ["O", 0.9286, 0.0419, 0.9339], ["Al", 0.5246, 0.9585, 0.4205], ["P", 0.8318, 0.377, 0.7107], ["P", 0.5994, 0.1742, 0.5159], ["P", 0.2334, 0.0069, 0.8428], ["O", 0.3642, 0.3998, 0.1832], ["P", 0.5876, 0.7982, 0.8015], ["O", 0.5483, 0.4625, 0.6107], ["O", 0.4919, 0.2184, 0.5303], ["P", 0.9685, 0.994, 0.6377], ["P", 0.1432, 0.6929, 0.7238], ["P", 0.7676, 0.5216, 0.9804], ["O", 0.197, 0.2286, 0.6228], ["P", 0.5113, 0.8566, 0.1857], ["O", 0.6566, 0.4874, 0.9496], ["O", 0.1084, 0.2438, 0.2727], ["O", 0.8172, 0.5929, 0.8897], ["O", 0.8483, 0.7116, 0.7268], ["O", 0.6052, 0.0686, 0.4489], ["O", 0.7857, 0.4393, 0.6166], ["O", 0.9526, 0.9575, 0.7571], ["O", 0.6737, 0.4647, 0.4489], ["O", 0.2218, 0.0663, 0.5208], ["O", 0.6, 0.7662, 0.2035], ["O", 0.7456, 0.3549, 0.7985], ["O", 0.1332, 0.665, 0.6024], ["O", 0.3924, 0.9761, 0.4714], ["P", 0.9968, 0.9494, 0.8765], ["O", 0.2069, 0.2773, 0.9882], ["O", 0.5418, 0.9132, 0.0824], ["O", 0.5948, 0.2794, 0.9692], ["O", 0.8661, 0.2649, 0.6709], ["O", 0.5317, 0.1659, 0.1285], ["O", 0.5227, 0.096, 0.9375], ["O", 0.1063, 0.8111, 0.7187], ["O", 0.5153, 0.3704, 0.7861], ["O", 0.5342, 0.5988, 0.1035], ["O", 0.079, 0.2324, 0.837], ["O", 0.2409, 0.0547, 0.7224], ["O", 0.2617, 0.6884, 0.7593], ["O", 0.9923, 0.8464, 0.9281], ["O", 0.7679, 0.6005, 0.079], ["O", 0.5182, 0.9306, 0.2825], ["O", 0.6382, 0.6602, 0.5413], ["Al", 0.1088, 0.8022, 0.5649], ["P", 0.7653, 0.6543, 0.7853], ["O", 0.4831, 0.7405, 0.8168], ["O", 0.8418, 0.4288, 0.007], ["O", 0.1098, 0.0097, 0.8695], ["O", 0.9266, 0.4365, 0.7592], ["P", 0.2704, 0.4608, 0.2155], ["O", 0.2205, 0.9375, 0.3695], ["P", 0.088, 0.3021, 0.9328], ["Al", 0.2506, 0.3397, 0.6947], ["P", 0.1786, 0.8106, 0.3361], ["Al", 0.3941, 0.6726, 0.7281], ["O", 0.6855, 0.7363, 0.8516], ["O", 0.8784, 0.3064, 0.1926], ["O", 0.6635, 0.1511, 0.6205], ["O", 0.8142, 0.1937, 0.9915], ["Al", 0.5936, 0.9811, 0.9721], ["O", 0.8506, 0.7028, 0.2363], ["O", 0.3057, 0.2706, 0.8108], ["P", 0.6936, 0.3628, 0.3873], ["P", 0.5647, 0.7515, 0.5709], ["O", 0.6876, 0.5793, 0.7295]]}, "structure_after_r2scan": {"lattice_angstrom": [[12.297, -0.231, 0.1], [-0.231, 12.611, 0.178], [0.1, 0.178, 12.397]], "sites_fractional": [["Al", 0.7968, 0.1509, 0.6737], ["O", 0.4055, 0.2397, 0.9817], ["O", 0.4644, 0.7214, 0.6035], ["O", 0.6207, 0.3469, 0.2975], ["O", 0.3808, 0.3778, 0.6348], ["O", 0.6422, 0.5865, 0.2282], ["Al", 0.3207, 0.7049, 0.2424], ["Al", 0.6284, 0.3728, 0.8635], ["O", 0.8099, 0.4886, 0.2357], ["P", 0.2821, 0.9519, 0.4855], ["O", 0.1841, 0.7882, 0.2345], ["O", 0.1387, 0.414, 0.1647], ["P", 0.8643, 0.3872, 0.2775], ["O", 0.5964, 0.8993, 0.8546], ["O", 0.4461, 0.6309, 0.2519], ["O", 0.8751, 0.0532, 0.6089], ["O", 0.8094, 0.3478, 0.3826], ["O", 0.6293, 0.8131, 0.6786], ["O", 0.0004, 0.9038, 0.5698], ["O", 0.0708, 0.0756, 0.6444], ["P", 0.7665, 0.6011, 0.201], ["Al", 0.0696, 0.4718, 0.7823], ["O", 0.2394, 0.5894, 0.208], ["O", 0.19, 0.4304, 0.3372], ["Al", 0.6826, 0.5335, 0.5817], ["P", 0.8176, 0.0915, 0.9279], ["O", 0.097, 0.4149, 0.9119], ["O", 0.5843, 0.8489, 0.4882], ["O", 0.1614, 0.4269, 0.6943], ["O", 0.3945, 0.8218, 0.1842], ["O", 0.2804, 0.0992, 0.9155], ["O", 0.6506, 0.2773, 0.4916], ["O", 0.2361, 0.8751, 0.5698], ["O", 0.0181, 0.2764, 0.0372], ["P", 0.5439, 0.6539, 0.1784], ["P", 0.3016, 0.2237, 0.9188], ["O", 0.9838, 0.4254, 0.3018], ["O", 0.0962, 0.7867, 0.4282], ["O", 0.0862, 0.6091, 0.8008], ["P", 0.097, 0.3645, 0.2789], ["P", 0.4672, 0.4416, 0.6933], ["O", 0.4149, 0.5375, 0.7423], ["P", 0.1927, 0.1085, 0.6255], ["O", 0.7951, 0.1106, 0.8101], ["O", 0.3, 0.9107, 0.8576], ["O", 0.737, 0.012, 0.9802], ["P", 0.5253, 0.1872, 0.0071], ["Al", 0.8821, 0.3007, 0.0513], ["O", 0.2939, 0.7385, 0.3831], ["O", 0.9355, 0.0428, 0.9358], ["Al", 0.5353, 0.9633, 0.4225], ["P", 0.8366, 0.3814, 0.7004], ["P", 0.5891, 0.1671, 0.5359], ["P", 0.2403, 0.0058, 0.8423], ["O", 0.3488, 0.4185, 0.1902], ["P", 0.6008, 0.7937, 0.8027], ["O", 0.5564, 0.4734, 0.6138], ["O", 0.4763, 0.1818, 0.5689], ["P", 0.9708, 0.9907, 0.6414], ["P", 0.1484, 0.69, 0.7276], ["P", 0.7748, 0.519, 0.9753], ["O", 0.2052, 0.2245, 0.6165], ["P", 0.5098, 0.8675, 0.1908], ["O", 0.662, 0.4831, 0.9454], ["O", 0.0801, 0.2514, 0.2987], ["O", 0.8283, 0.5918, 0.884], ["O", 0.8658, 0.7154, 0.7218], ["O", 0.6051, 0.0818, 0.4493], ["O", 0.798, 0.4533, 0.6099], ["O", 0.9508, 0.9534, 0.7616], ["O", 0.6753, 0.475, 0.4468], ["O", 0.2337, 0.0646, 0.5172], ["O", 0.5881, 0.7719, 0.2118], ["O", 0.7455, 0.3564, 0.7861], ["O", 0.1348, 0.6656, 0.6063], ["O", 0.4023, 0.9677, 0.4793], ["P", 0.9973, 0.9491, 0.8809], ["O", 0.2113, 0.2691, 0.99], ["O", 0.5464, 0.9201, 0.0849], ["O", 0.6048, 0.2729, 0.96], ["O", 0.865, 0.2729, 0.6548], ["O", 0.5331, 0.1593, 0.1211], ["O", 0.5265, 0.0924, 0.9298], ["O", 0.104, 0.8027, 0.7263], ["O", 0.513, 0.3772, 0.7882], ["O", 0.5373, 0.6454, 0.0617], ["O", 0.074, 0.2254, 0.8461], ["O", 0.2543, 0.0559, 0.7206], ["O", 0.2693, 0.6952, 0.7573], ["O", 0.9881, 0.8486, 0.9382], ["O", 0.7742, 0.5956, 0.0723], ["O", 0.5267, 0.9405, 0.2849], ["O", 0.6524, 0.6703, 0.538], ["Al", 0.103, 0.8004, 0.5737], ["P", 0.779, 0.6576, 0.7816], ["O", 0.4968, 0.7289, 0.8166], ["O", 0.8477, 0.4278, 0.0018], ["O", 0.1144, 0.005, 0.8634], ["O", 0.9338, 0.432, 0.7556], ["P", 0.2497, 0.4705, 0.2178], ["O", 0.2331, 0.9295, 0.3733], ["P", 0.0916, 0.2963, 0.9376], ["Al", 0.2553, 0.3364, 0.6876], ["P", 0.1935, 0.8022, 0.3532], ["Al", 0.4018, 0.6716, 0.7269], ["O", 0.7016, 0.7367, 0.8498], ["O", 0.8599, 0.3066, 0.1909], ["O", 0.6666, 0.139, 0.6286], ["O", 0.8214, 0.1929, 0.9896], ["Al", 0.5967, 0.98, 0.9674], ["O", 0.8266, 0.6905, 0.243], ["O", 0.304, 0.2694, 0.8073], ["P", 0.6712, 0.3656, 0.4006], ["P", 0.58, 0.758, 0.5706], ["O", 0.6983, 0.5853, 0.7264]]}, "run_times": ["r²SCAN and HSE06 on the channel's crystal in our DFT code (8 atoms): 64 s on 16 vCPUs (AMD EPYC).", "melt, quench and vibrations of the glass with PET-MAD, 6 runs (115 atoms): 2,138 to 3,183 s each on 4 vCPUs (AMD EPYC).", "r²SCAN relaxation of the glass in our DFT code, 6 runs (115 atoms): 130 to 1,609 s each on 16 vCPUs (AMD EPYC, Intel Xeon).", "levels of the glass in our DFT code, once with HSE06 and twice with dielectric-dependent PBE0, 6 runs (115 atoms): 221 to 770 s each on 16 vCPUs (AMD EPYC, Intel Xeon).", "melt and quench of the insulator on the channel with PET-MAD, 10 runs (273 atoms): 757 to 1,792 s each on 16 vCPUs (AMD EPYC, Intel Xeon).", "r²SCAN relaxation of the stack in our DFT code, 10 runs (273 atoms): 435 to 1,713 s each on 16 vCPUs (AMD EPYC, Intel Xeon)."]}